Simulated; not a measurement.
{"formula": "CaSi2B2O8", "space_group": "Pnma", "property": "the electronic and static permittivities, Born charges and optical vibrations at Γ", "method": {"name": "the dielectric response, starting from the crystal as relaxed in PBE0", "program": "our DFT code", "run_in": "PBE0", "as_run": ["Our DFT code calculated the response to a field and the vibrations at Γ by perturbation theory in PBE0, for the relaxed crystal. The force constants come from a coarser k-mesh than usual, and are corrected by the change that r²SCAN shows between the two."], "by_quantity": ["birefringence: PBE0, of the electrons alone, at long wavelengths; in size", "refractive index: PBE0, of the electrons alone, at long wavelengths"], "in_general": "Perturbation theory gives the electronic permittivity and, except in most magnets, the Born charges. Where it can't take the ground state's functional, another stands in. Harmonic vibrations give the ions' part. Against measurements, r²SCAN's electronic permittivity was typically 5% off (HSE06's 2%), at worst 31% high or 66% low, and the top frequency 3%. Across 120 crystals, r²SCAN's static permittivity was typically 4% off below 20, and 21% above. Our DFT code gives the electrons' response and force constants. A repeat uses VASP. Our own scripts take slopes where runs give only forces or Berry phases, impose symmetry and sum rules, find the modes, and apply Gonze and Lee's formulas."}, "notes": ["Our DFT code calculated the response to a field and the vibrations at Γ by perturbation theory in PBE0, for the relaxed crystal. The force constants come from a coarser k-mesh than usual, and are corrected by the change that r²SCAN shows between the two."], "values": {"electronic_permittivity": 2.62, "static_permittivity": 7.0, "refractive_index": 1.618, "birefringence": 0.006, "lowest_optical_vibration_at_Γ_in_cm⁻¹": 101, "highest_vibration_at_Γ_without_the_longitudinal_shift_in_cm⁻¹": 1191, "highest_vibration_at_Γ_with_the_longitudinal_shift_in_cm⁻¹": 1231}, "structure": {"cell": {"a": 8.072, "b": 7.734, "c": 8.776}, "sites": [["Ca", "4c", 0.1126, 0.25, 0.0759], ["Si", "8d", 0.0544, 0.0551, 0.692], ["B", "8d", 0.24, 0.0794, 0.4184], ["O", "4c", 0.3139, 0.25, 0.4281], ["O", "4c", 0.489, 0.25, 0.8351], ["O", "8d", 0.1, 0.0777, 0.3131], ["O", "8d", 0.1281, 0.041, 0.864], ["O", "8d", 0.1923, 0.0028, 0.5664]], "relaxed_in": "PBE0", "starting_structure": "a measured one from the Crystallography Open Database"}, "notes_on_the_results": {"notes": ["Electronic permittivity ε∞, with the ions held: 2.61 along a, 2.62 along b and 2.63 along c, with a mean of 2.62. Well below the gap and above the vibrations, the mean gives a refractive index of 1.618, and the birefringence is 0.006.", "Born charges in e, as means over directions, with their range over an element's sites: Ca +2.48, Si +3.25, B +2.54, O −1.77 to −1.72.", "Static permittivity, with the ions free and the cell held: 6.90 along a, 7.42 along b and 6.82 along c, with a mean of 7.05. Of the 4.43 that the ions add to the mean, 0.75 comes from the vibration at 184 cm⁻¹ (kinetic energy 77% Ca and 15% O), 0.51 from that at 196 cm⁻¹ (71% Ca and 23% O) and 0.40 from that at 203 cm⁻¹ (78% Ca and 17% O). The lowest vibration that adds 0.1 or more is at 101 cm⁻¹ (72% O and 16% Si), and adds 0.21. The polar vibrations' mean frequency, weighted by what each adds and taken over inverse squares, is 220 cm⁻¹.", "Optical vibrations at Γ, without the longitudinal shift, run from 101 to 1191 cm⁻¹, and number 153. The lowest one's kinetic energy is 72% O and 16% Si, and the highest one's 49% O and 43% B. With the field that a long polar wave brings, the highest frequency in any direction is 1231 cm⁻¹, and that vibration's kinetic energy is 57% O, 22% B and 21% Si."]}, "run_times": {"this_calculation": ["Our DFT code, PBE0 DFPT Γ-point phonons with their ground state (52 atoms, 8 k-points): 50 min on 32 vCPUs (AMD EPYC).", "Our DFT code, r²SCAN DFPT Γ-point phonons with their ground state, 2 runs (52 atoms): 1.7 min (3×3×3 k-mesh) and 5.4 min (8 k-points) on 16 vCPUs.", "Our DFT code, PBE0 single point (52 atoms, 4 k-points): 12 s on 16 vCPUs (AMD EPYC).", "Our DFT code, PBE0 DFPT permittivity and Born charges with their ground state (52 atoms, 4 k-points): 5.6 min on 16 vCPUs (AMD EPYC).", "Together these used 30 vCPU-hours."]}}